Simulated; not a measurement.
{"formula": "ZnGaCr4Se8", "space_group": "F-43m", "property": "electric field gradients and quadrupole couplings", "method": {"name": "r²SCAN", "program": "dft", "known_error": "In our tests on 74 crystals, none a known magnet or with a U, 83 quadrupole couplings lay typically 10% from the measured ones, but small ones can be far off, and in four salts with nearly degenerate d orbitals Fe's Mössbauer splittings were mostly 1.6 to 3 times too large."}, "notes": ["The gradients are for atoms at rest. Vzz is the tensor's principal value of largest size. A coupling is the size of eQVzz/h, for the isotope's tabulated quadrupole moment Q (Stone, IAEA, INDC(NDS)-0833, 2021). A site's number counts its element's sites in the structure's order.", "The gradients are those of the magnetic state, whose order, uneven filling of the orbitals or slight distortion can give a site a gradient or an asymmetry that the structure's symmetry forbids. Where it makes a site's atoms differ, the largest is given. An NQR line leaves out the hyperfine field of that order, which would split it.", "The remaining notes are on the crystal's structure and ground state.", "Without a U, r²SCAN can turn an insulating sulfide or selenide with moments into a metal, as r²SCAN did GaV₄S₈ in our tests, though most such metals had no gap in HSE06 either.", "r²SCAN can give a metal moments that are too large, or that the real one lacks, and can choose the wrong order."], "caution": "Some of these results are doubtful; see the notes after them.", "values": {"sites": {"Zn": {"Vzz_1e21_V_per_m2": 0.0}, "Ga": {"Vzz_1e21_V_per_m2": 0.0}, "Cr": {"Vzz_1e21_V_per_m2": -0.79, "asymmetry": 0.0, "Vzz_axis": "along ⟨111⟩", "isotope": "53Cr", "quadrupole_coupling_size_MHz": 2.88, "highest_NQR_line_MHz": 1.44}, "Se1": {"Vzz_1e21_V_per_m2": 18.1, "asymmetry": 0.0}, "Se2": {"Vzz_1e21_V_per_m2": 7.73, "asymmetry": 0.0}}}, "structure": {"cell": {"a": 10.603}, "sites": [["Zn", "4a", 0, 0, 0], ["Ga", "4c", 0.25, 0.25, 0.25], ["Cr", "16e", 0.6268, 0.6268, 0.6268], ["Se", "16e", 0.3846, 0.3846, 0.3846], ["Se", "16e", 0.8659, 0.8659, 0.8659]], "relaxed_in": "r²SCAN", "starting_structure": "a guess, made by putting other elements into another crystal's structure, and relaxing or resizing it with learned potentials"}, "ground_state": {"method": "r²SCAN", "program": "dft", "energy_above_hull_meV_per_atom": 18, "magnetic_order": "ferromagnetic"}, "notes_on_the_results": {"notes": ["Among the atoms of Cr, Vzz lies along 4 different directions.", "By Löwdin's projections, Cr's d orbitals hold 4.72 electrons, and dxy + dx²−y² − (dxz + dyz)/2 − dz² is −0.03, with z along the axis of Vzz. These counts move charge from anions to cations, so they compare only between sites with like neighbours, and to about 0.03 electron. A positive imbalance makes Vzz more positive, but uneven p orbitals, which aren't counted, often outweigh it.", "At Se1 and Se2, a coarser mesh of k-points may change the gradient by up to a quarter, or by 0.04 × 10²¹ V/m² where it is small."]}, "run_times": {"this_property": ["r²SCAN single point with electric field gradients, 2 runs (14 atoms, spin-polarised): 27 s (7×7×7 k-mesh) and 52 s (9×9×9 k-mesh) on 16 vCPUs (AMD EPYC).", "r²SCAN single point (14 atoms, 8×8×8 k-mesh, spin-polarised): 59 s on 16 vCPUs (AMD EPYC).", "Together these used 37 vCPU-minutes."]}}